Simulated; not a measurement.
{"material": "amorphous Si₅₅Al₄₅ oxynitride with 10% N", "family": "silicate, aluminate and oxynitride glasses", "design": {"Al": 45, "Mg": 0, "Sr": 0, "La": 0, "Y": 0, "Sc": 0, "Ta": 0, "Ti": 0, "nitrogen": 10}, "nominal_atomic_percent": {"Si": 20.44, "Al": 16.73, "O": 56.55, "N": 6.28}, "method": "A learned potential (a NEP fitted to r²SCAN) cooled 16 melts of about 400 atoms from 3780 K at 7 K/ps in LAMMPS. Anions were kept from pairing in the melts, and any percentage of N in the name is of the anions. The densities and neighbours are the potential's, at 300 K, over the 16 that stayed amorphous. The mean coordination counts the anions around a cation, which lie within 2.4 Å of Al and 2.1 Å of Si, or 0.1 Å more for nitrogen. The neighbours are counted in the same way. The rest are means over small cells, which the potential quenched faster. r²SCAN in the DFT code relaxed the atoms without spin, in a cell whose volume the potential had set, and HSE06 was run on the result. A gap lies between a cell's highest filled and lowest empty levels at Γ, so tail and defect states count. The formation energy is from the elements' crystals and O₂ and N₂ molecules, with no correction. The quench is many orders of magnitude faster than any real melt's, and the glass has no hydrogen or pores, so a deposited film may be denser or lighter. This composition may crystallise, unmix or lose nitrogen when it is really melted.", "check_against_measurements": {"summary": "This method's density was compared with 56 measurements on bulk silicate, aluminate and oxynitride glasses, of which 23 were new after the potential's last refit. It was 4% low on average and 11% low at worst, in the only glass with Ta, and a change between two glasses was off by 3.7% (root mean square). Only one glass had Ti, and every one with nitrogen also had Mg, Sr, Sc, Y or La. The number density is the same quantity over the known mean mass, so it has the same errors. No deposited film was compared, and nor was any gap, formation energy or coordination number.", "properties": {"density": {"bar": "met", "least_change_taken_as_resolved": "8%"}, "number density": {"bar": "met", "least_change_taken_as_resolved": "8%"}}}, "density_g_per_cm3": {"mean": 2.567, "standard_error": 0.011}, "atoms_per_nm3": {"mean": 76.597, "standard_error": 0.328}, "mean_coordination": {"mean": 4.13, "standard_error": 0.005}, "formation_energy_ev_per_atom": {"mean": -2.759, "standard_error": 0.005}, "r2scan_gap_ev": {"mean": 4.022, "standard_error": 0.143}, "hse06_gap_ev": {"mean": 4.995, "standard_error": 0.142}, "each_glass_density_g_per_cm3": [2.611, 2.525, 2.486, 2.563, 2.582, 2.577, 2.653, 2.573, 2.565, 2.583, 2.567, 2.568, 2.544, 2.597, 2.478, 2.6], "neighbours": {"Al": {"O": {"number": 3.861, "distance_angstrom": 1.819}, "N": {"number": 0.421, "distance_angstrom": 1.882}}, "Si": {"O": {"number": 3.391, "distance_angstrom": 1.636}, "N": {"number": 0.615, "distance_angstrom": 1.72}}}, "small_cells": {"asked": 6, "relaxed": 6, "with_hse06": 6, "whose_relaxation_ended_early": 0, "with_crystalline_order": 0}, "run_times": ["a learned potential's quench at 7 K/ps in LAMMPS, 4 melts to a run, 4 runs (398 to 401 atoms): 4,199 to 4,245 s each on 4 vCPUs (AMD EPYC).", "a learned potential's quench of 6 small cells in LAMMPS (78 atoms): 234 s on 4 vCPUs (AMD EPYC).", "r²SCAN relaxation, 6 runs (78 atoms): 16 to 73 s each on 16 vCPUs (AMD EPYC, Intel Xeon).", "r²SCAN single point, 6 runs (78 atoms): 5 to 16 s each on 16 vCPUs (AMD EPYC, Intel Xeon).", "HSE06 single point, 6 runs (78 atoms): 16 to 36 s each on 16 vCPUs (Intel Xeon)."]}